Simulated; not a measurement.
{"formula": "Sn5Te4S", "space_group": "R3m", "property": "infrared spectrum", "method": {"name": "r²SCAN+rVV10, from the harmonic vibrations at Γ and the Born charges, with the response to a field in r²SCAN", "program": "dft", "known_error": "In our tests of r²SCAN on 200 measured infrared and Raman lines of 41 crystals, half of the frequencies were within 1.6% and nine in ten within 7%, soft ones worst, but no intensity was compared with a measurement."}, "notes": ["By symmetry, the optical modes are 9A1 + 9E, seen in both Raman and infrared spectra.", "Only a few kinds of bond are examined in naming a mode's motion, so it may also stretch others.", "The lines are at their harmonic, transverse frequencies, and a negative one is imaginary. Stability away from Γ wasn't calculated. Intensities are areas, averaged over directions and for a mole of the formula as it's written. A relative one has the largest as 100. Brackets give the direction of the field that is absorbed. Only the main shares of the kinetic energy are given."], "caution": "Some of these results are doubtful; see the notes after them.", "values": {"infrared_active_lines": 18, "strongest_line_cm-1": null}, "structure": {"cell": {"a": 4.398, "c": 53.9}, "sites": [["Sn", "3a", 0, 0, 0], ["Sn", "3a", 0, 0, 0.1944], ["Sn", "3a", 0, 0, 0.3886], ["Sn", "3a", 0, 0, 0.5972], ["Sn", "3a", 0, 0, 0.7915], ["Te", "3a", 0, 0, 0.0882], ["Te", "3a", 0, 0, 0.2967], ["Te", "3a", 0, 0, 0.4911], ["Te", "3a", 0, 0, 0.8939], ["S", "3a", 0, 0, 0.6918]], "relaxed_in": "r²SCAN+rVV10", "starting_structure": "a calculated one, made by putting other elements into a structure from the Materials Project or the Crystallography Open Database and relaxing it with the learned potential PET-OMat"}, "ground_state": {"method": "r²SCAN+rVV10", "program": "dft", "energy_above_hull_meV_per_atom": 29, "magnetic_order": "none"}, "notes_on_the_results": {"notes": ["In r²SCAN+rVV10 the gap is only 0.10 eV, just under our limit of 0.1 eV, below which the response to a field may not be converged. So the spectrum's numbers are only as calculated, and the instability is unsure too. None but the number of lines counts as a value.", "The mode at 41i cm⁻¹ would give the strongest line if its frequency were real.", "The Born charges, as means over directions and each element's atoms, are 6.76 for Sn, −6.49 for Te and −7.87 for S.", "An imaginary frequency means that in r²SCAN+rVV10 the crystal would distort along that vibration. Moving the atoms along the vibration at 41i cm⁻¹ would lower the space group to Cm, or further, depending on how its components are combined.", "The highest longitudinal wave lies at 193 cm⁻¹.", "Spin–orbit coupling closes the gap in r²SCAN+rVV10, so these values, which leave it out, may be far off.", "The remaining notes are on the crystal's structure and ground state.", "In r²SCAN+rVV10, a gap as narrow as this crystal's is often half the real one, or less."]}, "run_times": {"this_property": ["r²SCAN+rVV10 finite-difference Γ-point phonons with their ground state, 2 runs (10 atoms): 97 s (169 k-points) and 7.2 min (675 k-points) on 16 vCPUs.", "r²SCAN DFPT permittivity and Born charges with their ground state (10 atoms, 169 k-points, 968-point k-mesh for the density and further k-points of its own for the field's response): 8.7 min on 16 vCPUs (Intel Xeon).", "Together these used 4.7 vCPU-hours."]}}